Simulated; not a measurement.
{"formula": "InGaBr4", "space_group": "P2/c", "property": "phonon spectrum", "method": {"name": "harmonic phonons by finite displacements in r²SCAN+rVV10", "program": "Our DFT code for the forces and phonopy 4.13 for the interpolation, with our own scripts for the force constants and sums", "known_error": "In our tests of r²SCAN, 11 of 136 crystals with a measured structure had an imaginary mode, and in 7 crystals whose lowest mode was at 20i to 73i cm⁻¹, VASP's lay within 9 cm⁻¹ of it."}, "notes": ["The LO–TO splitting is from Born charges and ε∞ found by perturbation theory in our DFT code with r²SCAN.", "The optical frequencies at Γ are without the shift of the longitudinal modes.", "The zone's boundary is listed only where a wave doubles the cell.", "A negative frequency is an imaginary one.", "Wavevectors q are in the reciprocal axes of the conventional cell.", "The remaining notes are on the crystal's structure and ground state.", "The gap of a halide in r²SCAN+rVV10 is typically 25 to 35% too narrow, by our tests."], "caution": "Some of these results are doubtful; see the notes after them.", "values": {"has_imaginary_modes": null, "highest_frequency_cm-1": 291, "optical_frequencies_at_gamma_cm-1": [3, 10, 17, 22, 23, 28, 28, 33, 36, 36, 37, 40, 42, 42, 44, 46, 47, 47, 50, 51, 52, 52, 53, 54, 56, 58, 58, 59, 61, 63, 63, 68, 69, 73, 74, 79, 82, 82, 83, 84, 94, 95, 100, 101, 102, 103, 103, 103, 106, 106, 106, 108, 113, 204, 204, 206, 206, 258, 259, 260, 266, 267, 268, 270, 277, 278, 279, 281, 281], "highest_longitudinal_frequency_at_gamma_cm-1": 290, "frequencies_at_zone_boundary_cm-1": {"q = (1/2, 0, 0)": [7, 14, 18, 18, 23, 24, 24, 25, 30, 31, 32, 32, 32, 34, 37, 37, 40, 41, 42, 48, 48, 50, 51, 54, 54, 55, 55, 56, 59, 60, 61, 61, 63, 65, 66, 69, 73, 74, 82, 82, 83, 83, 90, 90, 95, 96, 99, 100, 102, 104, 105, 107, 107, 109, 111, 117, 203, 204, 206, 206, 259, 260, 266, 266, 268, 268, 268, 269, 278, 280, 283, 291], "q = (0, 1/2, 0)": [7, 10, 19, 22, 23, 23, 28, 29, 30, 33, 33, 36, 37, 37, 40, 40, 40, 41, 45, 47, 48, 48, 50, 52, 54, 56, 60, 60, 60, 61, 61, 63, 63, 63, 66, 68, 77, 78, 79, 80, 82, 83, 89, 90, 97, 100, 100, 100, 102, 103, 104, 104, 105, 108, 110, 112, 204, 204, 204, 205, 258, 258, 263, 265, 272, 272, 272, 274, 277, 279, 281, 287], "q = (1/2, 1/2, 0)": [10, 14, 21, 21, 23, 24, 25, 28, 29, 30, 34, 34, 34, 35, 35, 37, 38, 44, 46, 46, 47, 49, 50, 50, 53, 58, 58, 58, 60, 60, 63, 63, 66, 67, 67, 67, 77, 77, 79, 80, 85, 86, 87, 89, 96, 99, 100, 100, 104, 104, 104, 105, 106, 106, 108, 110, 204, 204, 204, 205, 259, 261, 261, 262, 268, 270, 275, 276, 278, 278, 284, 286], "q = (0, 0, 1/2)": [10, 10, 15, 15, 17, 17, 20, 20, 28, 28, 35, 35, 37, 37, 39, 39, 43, 43, 44, 44, 49, 49, 52, 52, 54, 54, 56, 56, 58, 58, 61, 61, 66, 66, 70, 70, 73, 73, 81, 81, 83, 83, 90, 90, 99, 99, 101, 101, 103, 103, 105, 105, 107, 107, 110, 110, 205, 205, 206, 206, 259, 259, 266, 266, 269, 269, 278, 278, 280, 280, 281, 281], "q = (1/2, 1/2, 1/2)": [11, 11, 21, 21, 23, 23, 25, 25, 27, 27, 33, 33, 35, 35, 41, 41, 41, 41, 43, 43, 49, 49, 51, 51, 56, 56, 58, 58, 59, 59, 64, 64, 65, 65, 70, 70, 77, 77, 80, 80, 84, 84, 89, 89, 98, 98, 99, 99, 102, 102, 105, 105, 106, 106, 110, 110, 204, 204, 204, 204, 259, 259, 262, 262, 268, 268, 276, 276, 277, 277, 286, 286], "q = (0, 1/2, 1/2)": [14, 14, 16, 16, 23, 23, 26, 26, 31, 31, 34, 34, 37, 37, 40, 40, 42, 42, 46, 46, 50, 50, 51, 51, 57, 57, 58, 58, 60, 60, 62, 62, 63, 63, 67, 67, 78, 78, 79, 79, 83, 83, 89, 89, 96, 96, 101, 101, 103, 103, 104, 104, 107, 107, 110, 110, 204, 204, 205, 205, 260, 260, 263, 263, 272, 272, 273, 273, 278, 278, 285, 285], "q = (1/2, 0, 1/2)": [14, 14, 16, 16, 21, 21, 24, 24, 28, 28, 31, 31, 37, 37, 40, 40, 43, 43, 45, 45, 49, 49, 53, 53, 54, 54, 56, 56, 58, 58, 60, 60, 63, 63, 66, 66, 74, 74, 83, 83, 86, 86, 87, 87, 96, 96, 101, 101, 103, 103, 105, 105, 108, 108, 113, 113, 205, 205, 205, 205, 261, 261, 264, 264, 268, 268, 270, 270, 278, 278, 287, 287]}, "dispersion_cm-1": {"(ζ, 0, 0)": {"ζ = 0": [0, 0, 0, 3, 11, 20, 22, 23, 27, 28, 33, 36, 37, 40, 40, 42, 42, 44, 46, 47, 47, 50, 52, 52, 53, 54, 56, 56, 58, 59, 61, 62, 63, 65, 68, 69, 74, 75, 79, 82, 83, 83, 84, 94, 95, 100, 101, 102, 103, 103, 103, 106, 106, 109, 113, 115, 204, 204, 206, 206, 259, 259, 260, 266, 268, 269, 270, 277, 279, 281, 281, 290], "ζ = 1/8*": [-6, 6, 10, 10, 12, 20, 22, 22, 25, 30, 33, 36, 37, 39, 41, 41, 41, 44, 45, 47, 47, 49, 51, 52, 54, 56, 56, 57, 58, 58, 61, 62, 64, 65, 68, 70, 74, 75, 80, 82, 83, 83, 84, 94, 95, 100, 100, 101, 102, 103, 105, 106, 106, 108, 112, 115, 204, 204, 206, 206, 259, 260, 260, 266, 268, 269, 270, 278, 279, 279, 282, 290], "ζ = 1/4*": [-3, 12, 15, 16, 18, 20, 21, 23, 24, 31, 33, 35, 36, 37, 40, 40, 42, 43, 44, 46, 47, 48, 51, 53, 54, 56, 56, 56, 57, 60, 61, 61, 64, 64, 67, 70, 74, 74, 81, 82, 83, 83, 85, 93, 96, 98, 100, 101, 101, 104, 105, 106, 107, 108, 112, 116, 203, 204, 206, 206, 259, 260, 261, 266, 268, 269, 269, 275, 279, 279, 283, 290], "ζ = 1/2": [7, 14, 18, 18, 23, 24, 24, 25, 30, 31, 32, 32, 32, 34, 37, 37, 40, 41, 42, 48, 48, 50, 51, 54, 54, 55, 55, 56, 59, 60, 61, 61, 63, 65, 66, 69, 73, 74, 82, 82, 83, 83, 90, 90, 95, 96, 99, 100, 102, 104, 105, 107, 107, 109, 111, 117, 203, 204, 206, 206, 259, 260, 266, 266, 268, 268, 268, 269, 278, 280, 283, 291]}, "(0, ζ, 0)": {"ζ = 0": [0, 0, 0, 3, 11, 17, 22, 23, 27, 29, 33, 36, 36, 37, 40, 42, 42, 45, 47, 47, 50, 50, 51, 52, 53, 54, 55, 56, 58, 58, 61, 61, 63, 68, 69, 69, 73, 77, 79, 82, 83, 83, 84, 95, 96, 100, 101, 102, 103, 103, 104, 106, 106, 106, 113, 116, 204, 204, 206, 206, 259, 259, 260, 267, 269, 270, 271, 278, 279, 281, 281, 287], "ζ = 5/24*": [-9, 10, 12, 16, 17, 20, 24, 27, 27, 27, 34, 36, 37, 38, 40, 40, 42, 44, 45, 47, 49, 50, 51, 52, 54, 55, 56, 57, 58, 60, 61, 62, 63, 65, 68, 70, 74, 78, 80, 81, 83, 84, 85, 94, 96, 99, 101, 102, 102, 103, 104, 105, 106, 107, 111, 114, 204, 204, 206, 206, 258, 259, 260, 269, 269, 271, 271, 277, 278, 280, 281, 287], "ζ = 1/4": [-7, 11, 13, 17, 20, 21, 24, 27, 27, 28, 34, 36, 37, 39, 40, 40, 42, 44, 44, 47, 49, 50, 51, 51, 55, 55, 56, 57, 58, 60, 61, 63, 63, 64, 68, 69, 75, 78, 80, 81, 83, 83, 85, 94, 96, 99, 101, 102, 102, 103, 104, 105, 106, 107, 111, 114, 203, 204, 205, 206, 258, 258, 261, 268, 269, 271, 271, 276, 278, 279, 282, 287], "ζ = 1/2": [7, 10, 19, 22, 23, 23, 28, 29, 30, 33, 33, 36, 37, 37, 40, 40, 40, 41, 45, 47, 48, 48, 50, 52, 54, 56, 60, 60, 60, 61, 61, 63, 63, 63, 66, 68, 77, 78, 79, 80, 82, 83, 89, 90, 97, 100, 100, 100, 102, 103, 104, 104, 105, 108, 110, 112, 204, 204, 204, 205, 258, 258, 263, 265, 272, 272, 272, 274, 277, 279, 281, 287]}, "(0, 0, ζ)": {"ζ = 0": [0, 0, 0, 3, 11, 19, 22, 23, 27, 28, 33, 36, 37, 38, 40, 42, 44, 46, 46, 47, 47, 50, 51, 52, 52, 53, 54, 56, 58, 59, 61, 63, 63, 68, 69, 72, 73, 74, 79, 82, 83, 83, 84, 94, 98, 100, 102, 102, 103, 103, 103, 106, 106, 107, 109, 113, 204, 204, 206, 206, 259, 260, 266, 266, 269, 270, 277, 277, 279, 281, 281, 281], "ζ = 1/8*": [-4, 5, 7, 8, 12, 18, 21, 22, 27, 29, 33, 36, 37, 38, 40, 42, 44, 45, 46, 47, 47, 50, 51, 52, 52, 53, 54, 56, 58, 58, 61, 63, 64, 68, 69, 72, 73, 74, 80, 82, 83, 84, 84, 94, 98, 100, 102, 102, 102, 103, 104, 106, 106, 107, 108, 112, 204, 204, 206, 206, 259, 260, 266, 266, 269, 270, 277, 277, 279, 281, 281, 281], "ζ = 1/4*": [2, 9, 11, 13, 15, 18, 21, 21, 25, 30, 34, 37, 37, 38, 40, 41, 44, 44, 45, 46, 47, 50, 51, 52, 53, 54, 55, 57, 58, 58, 61, 63, 65, 67, 69, 72, 73, 73, 80, 82, 83, 84, 86, 93, 98, 100, 101, 102, 102, 103, 104, 106, 107, 108, 108, 112, 204, 205, 206, 206, 259, 259, 266, 266, 269, 270, 277, 277, 279, 280, 281, 281], "ζ = 1/2": [10, 10, 15, 15, 17, 17, 20, 20, 28, 28, 35, 35, 37, 37, 39, 39, 43, 43, 44, 44, 49, 49, 52, 52, 54, 54, 56, 56, 58, 58, 61, 61, 66, 66, 70, 70, 73, 73, 81, 81, 83, 83, 90, 90, 99, 99, 101, 101, 103, 103, 105, 105, 107, 107, 110, 110, 205, 205, 206, 206, 259, 259, 266, 266, 269, 269, 278, 278, 280, 280, 281, 281]}}, "density_of_states": {"bin_width_cm-1": 20, "percent_of_modes": [6, 15, 20, 12, 11, 13, 0, 0, 0, 0, 6, 0, 2, 11, 3], "percent_imaginary": 0.2}, "mean_frequency_cm-1": null, "zero_point_energy_meV_per_atom": null, "vibrational_entropy_J_per_K_mol_atoms": null, "isochoric_heat_capacity_J_per_K_mol_atoms": null}, "structure": {"cell": {"a": 8.679, "b": 7.332, "c": 13.027, "beta": 106.3}, "sites": [["In", "2e", 0, 0.0888, 0.25], ["In", "2f", 0.5, 0.6211, 0.25], ["Ga", "4g", 0.2843, 0.2127, 0.047], ["Br", "4g", 0.1531, 0.4267, 0.1264], ["Br", "4g", 0.1993, 0.2622, 0.8612], ["Br", "4g", 0.21, 0.0798, 0.5858], ["Br", "4g", 0.4394, 0.2598, 0.3921]], "relaxed_in": "r²SCAN+rVV10", "starting_structure": "a calculated one from the Materials Project"}, "ground_state": {"method": "r²SCAN+rVV10", "program": "our DFT code", "energy_above_hull_meV_per_atom": 0, "magnetic_order": "none"}, "notes_on_the_results": {"notes": ["The force constants are from frozen waves at 8 distinct wavevectors, on a superlattice that is at least 14 Å across. One more wave was calculated, where the interpolation was imaginary.", "It isn't settled whether any mode is imaginary. The lowest calculated mode is 7i cm⁻¹ at q = (0, 1/4, 0). That mode's stiffness is within the calculation's noise of zero. It has 53% of its kinetic energy on In and 43% on Br. In moves furthest.", "The sums over the modes don't count as values, since they need every mode to be real, which is in doubt. With every imaginary mode, which is 0.2% of all, taken as a real one of the same size, the sums over the zone give a mean frequency of 104 cm⁻¹, a zero-point energy of 19.4 meV per atom, and at 298 K an entropy of 50.9 and a heat capacity of 24.1 J/(K·mol of atoms). The lowest gap in the spectrum runs from 117 to 203 cm⁻¹.", "The dispersion's lines are in the reciprocal axes of the conventional cell, and run from Γ up to the wave that doubles the primitive cell. A point with * is interpolated, which is least sure for the lowest branches, and can make a real mode imaginary. At ζ = 0 the longitudinal modes have their shift for that direction. A mode with * that lies below the lowest calculated one may be the interpolation's own error. Here the interpolation may well make the lowest modes too soft."]}, "run_times": {"this_property": ["Our DFT code, r²SCAN+rVV10 single point, 187 runs: from 11 s (24 atoms, 32 k-points) to 86 s (48 atoms, 16 k-points) on 16 vCPUs, summing to 2.1 h.", "Our DFT code, r²SCAN DFPT permittivity and Born charges with their ground state (24 atoms, 12 k-points, further k-points of its own for the field's response): 4 s on one H100 GPU.", "phonopy, phonon spectrum and thermal properties from given force constants (24 atoms): 5 s on 4 vCPUs (AMD EPYC).", "phonopy, phonon density of states from given force constants (24 atoms): 3 s on 4 vCPUs (AMD EPYC).", "phonopy, phonon dispersion from given force constants (24 atoms): 2 s on 4 vCPUs (AMD EPYC).", "Together these used 33 vCPU-hours and 4 s of an H100."]}}